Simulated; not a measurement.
{"material": "amorphous SiO₂/largely crystalline HfO₂ with an oxide layer of 75% Sm and 25% Al", "family": "dipole layers between amorphous silica and largely crystalline hafnia", "design": {"dopant": "Sm", "codopant": "Al", "share": 25}, "added_cations_1e14_per_cm2": {"Al": 1.81, "Sm": 5.44}, "method": "Learned potentials made this structure. NEP89 quenched the two films, and PET-MAD relaxed them, and then, with every mass set to 25 u, melted the middle of the stack at 5000 K, held it at 3200 K for 4.5 ps, cooled it to 1400 K in 9 ps and then to 100 K, and relaxed it. r²SCAN in our DFT code at 500 eV (PAW, Γ point, dipole correction) then relaxed it for up to 12 steps, towards 0.12 eV/Å. Atoms tagged 0 stayed where the potentials put them, and those tagged 2 moved as one body. The undoped stacks' and crystalline oxides' values were calculated beforehand in our DFT code, with the same PAW files. A threshold shift is the vacuum step of a blank, which is the same stack with a layer of HfO₂, less this stack's. The learned potential is poor for open 4f shells, so it melted Y in place of Sm, and only the DFT relaxation tells the two apart. There Sm is trivalent, with its 4f electrons held in the core, so their levels are left out of the gap.", "check_against_measurements": "This method missed its check: for six elements, differences between mean shifts were 0.32 V off, where 0.25 was allowed and predicting no change gives 0.44. That supports a large change's direction, and not its size. The other quantities are unchecked. Measured with Al alone, in other stacks: +40 mV for each 10¹⁴/cm² (Suarez-Segovia et al., IEEE Electron Device Letters), and +0.12 V for 0.56 nm of its oxide (Zheng et al., IEEE Transactions on Electron Devices, 2022). No measured shift was compared for Sm.", "limits": "There is no silicon channel, gate metal or fixed charge, and the layer was put at the interface by hand. The potentials have no explicit long-range electrostatics. PET-MAD's energies favour large dipoles more than r²SCAN's do, so it probably exaggerates differences between layers. The slab's free faces can set its gap. The melt's height is fixed by an assumed volume for each oxide, which the added thickness mostly repeats.", "note": "This is one small glass. Its step scatters from glass to glass by 0.6 to 1.2 V, depending on the layer, so only the mean of many is a prediction. A state's shares are as our DFT code divides it among the atoms, and another division would give other shares.", "caution": "Some of these results are doubtful; see the notes after them.", "zero_of_the_shifts": "The blank only adds HfO₂ to HfO₂, which should shift nothing, yet its vacuum step lies 0.26 ± 0.05 V from that of the stack with no layer, for an unknown cause. So the zero of these shifts is unsure by about that much, and those from the blank were mostly more negative than the measured ones.", "threshold_shift_of_all_cells_V": {"mean": -0.41, "standard_error": 0.08, "cells": 128, "mean_from_the_stack_with_no_layer": -0.145}, "r2SCAN": {"vacuum_step_hafnia_less_silica_eV": -0.891, "slab_gap_eV": 4.132, "highest_filled_state_shares": {"O": 0.94, "Si": 0.0, "Hf": 0.06, "Al": 0.0, "Sm": 0.0}, "lowest_empty_state_shares": {"O": 0.4, "Si": 0.0, "Hf": 0.56, "Al": 0.0, "Sm": 0.04}, "threshold_shift_V": -0.702, "largest_force_left_eV_per_angstrom": 0.249, "dopants": {"Al": {"effective_coordination_number": 3.88, "oxygen_bond_angstrom": 1.758, "share_of_its_oxygens_on_Si": 0.38, "share_of_its_oxygens_on_Hf": 0.5}, "Sm": {"effective_coordination_number": 5.33, "oxygen_bond_angstrom": 2.345, "share_of_its_oxygens_on_Si": 0.33, "share_of_its_oxygens_on_Hf": 0.73}}, "Si_O_Si_bridges": 42, "oxygens_on_one_Si": 12, "O_O_bonds": 0}, "structure_from_the_learned_potentials": {"cell_angstrom": [10.5, 10.5, 29.0], "elements": "O O O Si O O Si O O Si Si Si O O Si Si O Si O Si O Si Si Si O O Si O Si O O O Si Si O O Si O O Si O O Si O O O O O O O O O O Si O Si Si O O Si O O O O O O O O Si O O O O O O O Hf Hf Hf Hf Hf Hf O Hf O Hf O O O O Hf O Hf O O O Hf O O Hf O O O O O O Hf Hf O O O O Hf Hf O O O O O O O O O O Hf O O O O O Hf Hf Hf Hf O Hf O Hf O O O O O Hf O Al O O Al O O O O Sm Sm Sm Sm Sm O O Sm O O O", "tags": "10010000100000111011110111110010001010000100001011110011000110000111010121122221211111121222112222112211111121212121211121222121221122221212122111111111111111111111", "positions_angstrom": [[2.84, 1.459, 12.409], [1.394, 6.51, 7.544], [8.62, 4.161, 5.286], [0.963, 5.935, 10.659], [8.257, 10.079, 8.826], [5.277, 7.773, 5.758], [3.845, 8.242, 6.326], [9.301, 0.424, 6.725], [4.991, 8.444, 10.194], [4.896, 7.31, 9.037], [1.675, 0.043, 8.912], [8.517, 4.153, 8.414], [9.757, 8.275, 7.458], [2.667, 0.768, 7.875], [8.329, 10.007, 10.494], [7.25, 2.38, 11.04], [5.653, 4.891, 13.835], [6.628, 7.547, 6.612], [4.418, 5.989, 9.888], [2.678, 1.752, 10.837], [3.999, 2.212, 10.015], [7.192, 5.411, 14.031], [4.367, 3.67, 6.329], [5.71, 8.968, 11.591], [7.315, 8.906, 11.135], [10.323, 5.308, 11.648], [8.796, 4.76, 11.393], [9.008, 9.468, 14.729], [2.022, 5.938, 6.161], [6.277, 7.185, 8.179], [5.343, 8.038, 12.852], [3.202, 4.806, 6.195], [3.911, 0.792, 6.864], [8.727, 9.536, 7.376], [6.55, 2.644, 9.596], [3.847, 7.892, 7.93], [9.992, 0.207, 14.936], [3.892, 2.138, 5.906], [4.679, 3.568, 7.918], [0.535, 7.675, 8.264], [0.061, 2.708, 6.455], [8.679, 3.128, 11.496], [7.195, 4.681, 5.957], [7.486, 8.92, 6.544], [1.434, 8.998, 8.508], [0.747, 5.16, 5.444], [9.25, 1.628, 14.667], [3.81, 9.864, 6.083], [0.224, 7.018, 9.735], [7.697, 0.879, 11.122], [0.872, 0.098, 14.064], [4.634, 2.45, 13.946], [7.202, 4.192, 7.495], [10.064, 4.243, 6.106], [7.917, 4.316, 14.98], [3.298, 5.402, 10.898], [5.148, 2.332, 8.847], [7.341, 6.294, 5.895], [0.371, 0.977, 8.711], [5.043, 3.683, 12.949], [2.255, 0.194, 10.389], [2.702, 7.331, 5.572], [9.688, 4.899, 7.557], [8.979, 2.593, 8.531], [5.714, 4.137, 5.479], [2.037, 4.946, 9.928], [3.91, 4.362, 11.973], [8.375, 4.97, 9.829], [9.943, 1.676, 7.579], [7.919, 5.468, 12.549], [5.21, 1.019, 7.86], [5.242, 10.483, 11.988], [10.098, 0.761, 23.714], [2.782, 8.474, 16.319], [10.229, 3.239, 16.946], [1.349, 3.154, 21.698], [3.101, 4.571, 22.179], [1.349, 1.909, 23.286], [8.355, 7.153, 23.289], [3.587, 0.259, 18.904], [6.601, 4.572, 22.178], [10.094, 0.351, 18.417], [0.928, 4.17, 14.499], [8.196, 8.114, 19.507], [5.422, 1.302, 18.921], [3.055, 6.49, 16.987], [6.197, 2.994, 12.074], [8.36, 8.403, 21.706], [3.023, 6.352, 14.961], [1.35, 5.682, 21.898], [10.102, 9.818, 22.192], [1.352, 8.403, 21.705], [6.778, 0.075, 17.738], [2.2, 6.989, 18.692], [10.105, 8.45, 23.668], [3.1, 8.452, 23.662], [8.35, 1.906, 23.284], [3.098, 3.204, 23.654], [10.086, 7.279, 19.163], [8.373, 2.784, 16.136], [10.099, 3.202, 23.659], [4.85, 0.433, 21.895], [3.251, 4.461, 20.078], [1.596, 10.125, 18.31], [6.865, 9.677, 19.613], [6.651, 1.673, 16.268], [6.434, 5.614, 18.256], [4.732, 3.161, 19.606], [4.852, 5.686, 21.891], [10.04, 6.86, 15.735], [6.598, 3.203, 23.65], [7.962, 6.861, 17.59], [3.098, 9.82, 22.188], [8.264, 8.079, 15.93], [3.105, 6.009, 23.707], [6.607, 4.045, 19.967], [8.352, 0.43, 21.9], [2.955, 2.014, 19.346], [10.039, 9.649, 20.035], [3.11, 9.362, 20.166], [3.1, 0.763, 23.71], [9.938, 4.52, 19.864], [1.348, 0.431, 21.901], [4.848, 3.159, 21.695], [6.6, 9.82, 22.187], [8.316, 1.508, 18.12], [6.602, 6.009, 23.706], [4.999, 3.974, 17.776], [8.356, 3.154, 21.697], [8.353, 5.682, 21.895], [2.315, 10.37, 15.891], [8.548, 3.119, 19.536], [4.849, 1.909, 23.28], [4.853, 7.156, 23.285], [10.101, 6.008, 23.711], [10.102, 4.569, 22.183], [8.021, 4.234, 17.818], [1.352, 7.154, 23.29], [0.172, 0.217, 16.421], [6.603, 8.451, 23.659], [6.777, 6.748, 19.797], [4.851, 8.408, 21.703], [6.598, 0.763, 23.708], [1.304, 8.409, 19.612], [5.015, 6.608, 17.153], [1.252, 3.448, 16.029], [1.789, 4.758, 17.212], [9.831, 10.037, 11.063], [4.228, 0.759, 13.162], [10.299, 1.955, 19.579], [8.625, 9.423, 17.718], [2.173, 6.415, 11.747], [7.112, 6.861, 14.75], [0.234, 1.181, 12.115], [4.588, 2.393, 16.236], [9.927, 5.684, 17.613], [1.403, 3.546, 19.376], [4.839, 8.135, 14.923], [1.279, 2.529, 10.822], [3.784, 10.198, 14.468], [1.081, 6.138, 14.118], [2.361, 2.06, 16.092], [4.078, 0.292, 16.988], [6.457, 9.139, 16.286]]}, "structure_after_r2SCAN": {"cell_angstrom": [10.5, 10.5, 29.0], "elements": "O O O Si O O Si O O Si Si Si O O Si Si O Si O Si O Si Si Si O O Si O Si O O O Si Si O O Si O O Si O O Si O O O O O O O O O O Si O Si Si O O Si O O O O O O O O Si O O O O O O O Hf Hf Hf Hf Hf Hf O Hf O Hf O O O O Hf O Hf O O O Hf O O Hf O O O O O O Hf Hf O O O O Hf Hf O O O O O O O O O O Hf O O O O O Hf Hf Hf Hf O Hf O Hf O O O O O Hf O Al O O Al O O O O Sm Sm Sm Sm Sm O O Sm O O O", "tags": "10010000100000111011110111110010001010000100001011110011000110000111010121122221211111121222112222112211111121212121211121222121221122221212122111111111111111111111", "positions_angstrom": [[2.838, 1.372, 12.393], [1.394, 6.51, 7.544], [8.62, 4.161, 5.286], [1.023, 5.85, 10.544], [8.257, 10.079, 8.826], [5.277, 7.773, 5.758], [3.845, 8.242, 6.326], [9.301, 0.424, 6.725], [5.017, 8.445, 10.158], [4.896, 7.31, 9.037], [1.675, 0.043, 8.912], [8.517, 4.153, 8.414], [9.757, 8.275, 7.458], [2.667, 0.768, 7.875], [8.354, 10.023, 10.495], [7.263, 2.334, 10.953], [5.698, 4.752, 13.767], [6.628, 7.547, 6.612], [4.47, 5.966, 9.869], [2.708, 1.712, 10.818], [4.061, 2.179, 10.05], [7.282, 5.074, 13.975], [4.367, 3.67, 6.329], [5.811, 8.864, 11.534], [7.406, 8.838, 11.088], [10.417, 5.128, 11.524], [8.861, 4.634, 11.328], [9.163, 8.951, 14.491], [2.022, 5.938, 6.161], [6.277, 7.185, 8.179], [5.516, 7.824, 12.716], [3.202, 4.806, 6.195], [3.911, 0.792, 6.864], [8.727, 9.536, 7.376], [6.572, 2.68, 9.529], [3.847, 7.892, 7.93], [10.129, -0.31, 14.728], [3.892, 2.138, 5.906], [4.679, 3.568, 7.918], [0.535, 7.675, 8.264], [0.061, 2.708, 6.455], [8.74, 3.006, 11.391], [7.195, 4.681, 5.957], [7.486, 8.92, 6.544], [1.434, 8.998, 8.508], [0.747, 5.16, 5.444], [9.399, 1.134, 14.491], [3.81, 9.864, 6.083], [0.234, 6.977, 9.722], [7.529, 0.812, 11.033], [1.056, -0.322, 13.944], [4.693, 2.292, 13.805], [7.202, 4.192, 7.495], [10.064, 4.243, 6.106], [7.957, 3.85, 14.794], [3.341, 5.32, 10.814], [5.148, 2.332, 8.847], [7.341, 6.294, 5.895], [0.371, 0.977, 8.711], [5.055, 3.578, 12.868], [2.313, 0.172, 10.354], [2.702, 7.331, 5.572], [9.688, 4.899, 7.557], [8.979, 2.593, 8.531], [5.714, 4.137, 5.479], [2.109, 4.906, 9.778], [3.921, 4.268, 11.899], [8.367, 4.957, 9.823], [9.943, 1.676, 7.579], [8.065, 5.295, 12.547], [5.21, 1.019, 7.86], [5.277, 10.335, 11.963], [10.27, 0.172, 23.491], [2.902, 7.902, 15.891], [10.366, 2.647, 16.795], [1.52, 2.565, 21.475], [3.273, 3.983, 21.956], [1.52, 1.32, 23.063], [8.526, 6.565, 23.066], [3.806, -0.36, 18.758], [6.772, 3.984, 21.956], [10.266, -0.183, 18.235], [0.889, 3.372, 14.197], [8.272, 7.526, 19.346], [5.61, 0.791, 18.672], [3.156, 5.924, 16.624], [6.268, 3.005, 11.998], [8.532, 7.814, 21.484], [3.023, 5.574, 14.706], [1.522, 5.093, 21.676], [10.273, 9.229, 21.969], [1.524, 7.814, 21.483], [6.986, -0.405, 17.618], [1.907, 6.478, 18.097], [10.276, 7.861, 23.445], [3.272, 7.863, 23.439], [8.521, 1.318, 23.061], [3.27, 2.615, 23.431], [10.145, 6.715, 19.26], [8.492, 2.32, 15.966], [10.271, 2.614, 23.436], [5.021, -0.156, 21.672], [3.437, 3.916, 19.835], [1.792, 9.592, 18.068], [7.003, 9.153, 19.488], [6.856, 1.132, 16.068], [6.564, 5.098, 18.009], [4.921, 2.622, 19.404], [5.023, 5.097, 21.668], [10.176, 6.37, 15.54], [6.769, 2.614, 23.427], [8.139, 6.35, 17.451], [3.27, 9.231, 21.965], [8.511, 7.623, 15.821], [3.276, 5.42, 23.484], [6.78, 3.501, 19.762], [8.524, -0.159, 21.677], [3.196, 1.383, 19.263], [10.298, 9.124, 19.831], [3.266, 8.672, 19.913], [3.271, 0.174, 23.487], [10.104, 3.947, 19.674], [1.519, -0.158, 21.678], [5.019, 2.571, 21.472], [6.771, 9.232, 21.964], [8.495, 0.983, 17.926], [6.773, 5.421, 23.483], [5.162, 3.459, 17.573], [8.527, 2.565, 21.475], [8.524, 5.094, 21.672], [2.377, 9.85, 15.751], [8.706, 2.591, 19.329], [5.02, 1.32, 23.057], [5.024, 6.567, 23.062], [10.272, 5.419, 23.488], [10.273, 3.98, 21.96], [8.148, 3.69, 17.607], [1.523, 6.566, 23.067], [0.248, -0.368, 16.237], [6.774, 7.863, 23.436], [6.829, 6.191, 19.582], [5.022, 7.819, 21.48], [6.769, 0.174, 23.485], [1.416, 7.849, 19.391], [5.113, 6.112, 16.921], [1.327, 2.838, 15.802], [1.936, 4.167, 16.88], [9.811, 10.196, 11.123], [4.233, 0.614, 13.063], [10.42, 1.378, 19.429], [8.825, 8.874, 17.615], [2.207, 6.302, 11.658], [7.257, 6.486, 14.739], [0.311, 1.346, 12.329], [4.719, 1.793, 16.062], [10.24, 5.256, 17.552], [1.59, 2.905, 19.065], [5.082, 7.888, 14.842], [1.378, 2.582, 10.808], [3.93, 10.088, 14.419], [1.044, 5.514, 13.862], [2.418, 1.479, 16.075], [4.242, -0.413, 16.862], [6.718, 8.722, 16.165]]}, "notes_on_the_results": {"known_limit": "Where our DFT code holds a lanthanide's 4f shell in the core, it uses pslibrary's PAW files with an added f projector. That projector was set by agreement with VASP, so a repeat in VASP isn't wholly independent. "}, "run_times": ["melt and quench of 2 cells with the learned potential PET-MAD, 64 runs (164 atoms): 2,030 to 4,439 s each on 4 vCPUs (AMD EPYC, Intel Xeon).", "r²SCAN relaxation in our DFT code, 128 runs (164 atoms): 111 to 1,265 s each on 16 vCPUs (AMD EPYC, Intel Xeon).", "HSE06 single point in our DFT code, 4 runs (164 atoms): 467 to 897 s each on 16 vCPUs (AMD EPYC, Intel Xeon)."]}